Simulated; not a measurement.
{"formula": "Ce3In", "space_group": "Pm-3m", "property": "pair of antisites", "of": {"defect": "Ce and In on each other's sites", "charge": 0}, "method": {"name": "r²SCAN supercell, relaxed in a fixed cell", "program": "dft", "known_error": "It wasn't checked against measurement; in our tests larger cells changed it by up to 0.52 eV, and may change it by more where the two atoms aren't neighbours or leave their sites."}, "notes": ["Two nearby atoms of unlike elements, from among Ce and In, were exchanged in a ferromagnetic supercell of 48 atoms that repeats every 12.0 Å, and all atoms were relaxed in the fixed cell.", "The remaining notes are on the crystal's structure and ground state.", "r²SCAN leaves the 4f electron of trivalent Ce at the Fermi level, which can make an insulator a metal. A partly filled 4f shell has several states in r²SCAN, and a calculation can end in one that is up to 0.1 eV per atom above the lowest.", "r²SCAN can give a metal moments that are too large, or that the real one lacks, and can choose the wrong order."], "values": {"energy_to_exchange_two_nearby_atoms_eV": 1.73}, "structure": {"cell": {"a": 4.897}, "sites": [["Ce", "3c", 0, 0.5, 0.5], ["In", "1a", 0, 0, 0]], "relaxed_in": "r²SCAN", "starting_structure": "a calculated one from the Materials Project"}, "ground_state": {"method": "r²SCAN", "program": "dft", "energy_above_hull_meV_per_atom": 0, "magnetic_order": "ferromagnetic"}, "notes_on_the_results": {"notes": ["The pair is Ce–In (3.46 Å), whose exchange takes 1.73 eV.", "The mean distance to the atoms that were nearest to each site goes from 3.46 to 3.39 Å with In on Ce's site (9 Ce and 3 In, which end at 3.31 to 3.50 Å) and from 3.46 to 3.45 Å with Ce on In's site (1 In and 11 Ce, which end at 3.34 to 3.51 Å).", "The exchanged atoms' moments: Ce −1.0 μB, against +1.3 on its own site. Each is counted in a sphere whose size follows the atom's shortest bond, so part of a change can come from that. It changes the crystal's net moment by −6.07 μB.", "The swap is set against the supercell relaxed without it, which lies 0.04 eV under the undistorted crystal. A learned potential (PET-OMat) gave DFT its first guess. It finds the crystal itself ready to distort, as DFT does, so it didn't look for other minima, and one may be lower."]}, "run_times": {"this_property": ["The learned potential PET-OMat, relaxations of a supercell with an antisite pair (48 atoms, 1 defect position): 23 s on 16 vCPUs (AMD EPYC).", "r²SCAN relaxation in a fixed cell, 3 runs (48 atoms, 18 k-points, spin-polarised): from 7.3 min (3 steps) to 23 min (8 steps) on 16 vCPUs (Intel Xeon), summing to 38 min.", "r²SCAN single point (48 atoms, 18 k-points, spin-polarised): 8.8 min on 16 vCPUs (Intel Xeon).", "r²SCAN single point, 2 runs (4 atoms, spin-polarised): 24 s (216 k-points) and 2.9 min (1,500 k-points) on 4 vCPUs (Intel Xeon).", "r²SCAN single point, 2 runs (48 atoms, 5×5×5 k-mesh, spin-polarised): 19 to 20 min each on 32 vCPUs (Intel Xeon).", "Together these used 34 vCPU-hours.", "Its runs, timed or not, include those on the perfect crystal."]}}